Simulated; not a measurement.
{"title": "A matched pair for the selective deposition of HfO₂: Hf(NMe₂)₄, with SiMe₃(NMe₂) as the inhibitor, on O-covered W and on HfO₂", "precursor": "Hf(NMe₂)₄ [tetrakis(dimethylamido)hafnium]", "inhibitor": "SiMe₃(NMe₂) [(dimethylamino)trimethylsilane]", "co-reactant": "H₂O [water]", "series": ["Selective deposition: Hf(NMe₂)₄ [tetrakis(dimethylamido)hafnium], after SiMe₃(NMe₂) [(dimethylamino)trimethylsilane], on two surfaces. The first is each member in turn, and the second is amorphous HfO₂ with 6.7 OH per nm²"], "method": "Plane-wave PAW DFT, on periodic slabs. Learned potentials quenched any glass and proposed the poses and paths, and r²SCAN+rVV10 refined the lowest, so it gives the structures, bond lengths and charges. The other functionals' energies are single points on those structures, with hybrids only where the slab has a gap. A lower pose or path may exist, and only a few sorts of first reaction were searched. On a layer those were up to three sorts at what is left of the surface, and one attack on the inhibitor.", "known_errors": "Such calculations failed our test of whether they predict a measured selectivity. A kinetic rule, which we fixed beforehand, turned their energies into a call of growth on one surface, on the other, or with no selectivity. It was right for 22 of 50 published cases (44%), where always saying “no selectivity” is right for 25. Of the 25 selective cases it got 6 and had 3 backwards, and it called 9 of the other 25 selective. Where all the functionals agreed it was right for 19 of 38. On 24 further cases it got 11, as does that same guess. This tests the slabs, the energies and that rule together, and says nothing of any one energy's accuracy. The simpler comparisons of rates that are given here weren't tested themselves, and neither they nor the methods' agreement should be read as a forecast of whether or where a film grows. Each surface is one small, ideal patch, which is taken to stay as it is. A rate is that of the most reactive site that was found, however scarce, so a face with few such sites can seem as reactive as one with many. Steps, grain boundaries, dirt, later reactions, the precursor's decomposition in the gas and the growth of nuclei are left out, so a ratio of first steps' rates isn't a film's selectivity. This method's transition states missed our check against measurements: r²SCAN+rVV10 put 18 of 19, mostly of small molecules on silicon and metals, lower against the gas than experiments do, and was off by 0.38 eV on average (76% of their mean size, or 3.7 decades in a rate at 250 °C), and rev-vdW-DF2 by 0.30 eV (59%). A second check judged r²SCAN+rVV10's mean errors by pass marks that we fixed beforehand. Its measurements are mostly of small molecules, and its desorptions mostly of weakly bound ones, near 200 K. The 55 free-energy barriers to desorption from metals were 22% off, mostly too high, which passes, but is no better than guessing one value for all (rev-vdW-DF2 was 30% off, mostly too low, and misses). Without Au and Ag r²SCAN+rVV10's error is 32%, which would miss. The 31 on bare oxides and graphite were 18% off, which passes (rev-vdW-DF2 was 29% off, and misses). The 20 prefactors of desorption were 1.5 decades off, mostly too high, which only just passes, but is no better than guessing one value for all. The 16 free-energy barriers to a first reaction on metals were 26% off, mostly too low, which misses (rev-vdW-DF2 was 26% off, mostly too low, and misses). The 14 free-energy barriers to a layer's decomposition on metals were 51% off, mostly too high, which misses, and is no better than guessing one value for all (rev-vdW-DF2 was 50% off, and misses). The worst was four times too high, in a perfect layer that left its fragments no free site, and 3 more layers gave no value. The 10 chances that a precursor reacts at a collision were 4.2 decades off, too high in 8, which misses, and is no better than guessing one value for all (rev-vdW-DF2 was 4.0 decades off, too high in 8, and misses). About half of those references are our estimates from the dose that saturates a face, whereas the calculation is for its best site. The 12 chances that H₂ or CH₄ reacts at a collision with a metal were 1.6 decades off, too high in 12, which passes (rev-vdW-DF2 was 1.0 decades off, too high in 10, and passes). The 43 full layers' densities were 27% off, which misses. On metals the outcome was right for 42 of 43 molecules that react on heating, and 18 of 27 that leave whole, which misses. Another 5 of its slowest cases hadn't ended. No rate was checked for a precursor of Mo, Ru or Hf, on a native oxide, or for any precursor on a layer.", "definitions": "Energies are electronic ones, in eV, with no zero-point term. A binding energy, a top and a reaction energy count from the surface and the molecule apart, and are negative where they lie lower. A reaction's top is its highest saddle, or what stands in for one, and its products may lie higher still. Its barrier is that top above the whole molecule's bound state, as it's given. No barrier was searched between that state and the gas or a path's start, so the desorption barrier is taken as the binding's size. A reaction's values are those of the site where its path was followed, and its product may lie lower at another. A table of the fastest reaction's rates takes each method's own fastest at each temperature. But on a layer each reaction's way in from the gas was followed too, and gives the top where it's the harder step. A layer's loss counts from the intact layer, with any co-reactant apart. It's that of one of the better-held molecules, so a weaker one may go sooner, and the last ones later. A method that has no value for it is given r²SCAN+rVV10's in the fates. Those and the uptakes are a freshly dosed layer's, before any co-reactant. A star marks what is bound to the surface, and ·H a molecule or ligand that has taken up a hydrogen.", "rates": {"about": "Rates are by transition-state theory, from each named method's energies on r²SCAN+rVV10's structures, with a value for each temperature. The spread is the range of the methods' logarithms. rev-vdW-DF2 and optB88-vdW are close kin, so their agreement shows little. Gases are ideal, with their translation, rigid rotation, symmetry number and spin. Calculated vibrations are r²SCAN+rVV10's harmonic ones, of the whole molecule and of the surface's light atoms that it engages. A small imaginary one counts as real, and any under 50 cm⁻¹ is raised to that. Estimated vibrations come from a rule of ours, which turns a gas's rigid motions into soft vibrations and is fitted to calculated ones, so their prefactors are only typical ones. On 919 calculated states, most of them outside that fit, it misses the free energy's thermal part by 12% on average (about 13-fold in a rate at 280 °C), and by far more with bulky ligands, so it's shifted to match a like calculated state where there is one. For a bulky precursor that is bonded or reacting on an insulator's layer, that shift instead comes from fits of ours to how tightly its structure is held, made on about 4,000 calculated states. With each face left out in turn, they miss those states' thermal part by 5% on average (about threefold in a rate at 250 °C). They're less sure in the most crowded states, and at a top that is no saddle. On a conductor's layer the same fits are used, and are less sure, since they were made on insulators. They're corrected there by half of their mean miss on the clean face, for that precursor or else for others. Every site is taken to cover 0.2 nm², to match the calculated one, to ignore its neighbours and to trap each molecule that strikes it while it's empty. Desorption follows from that by detailed balance. “At once” marks a constant over kT/h, about 10¹³ s⁻¹, where this theory fails and no spread is given. A reaction's rate is how fast an unreacted site is converted for good, if that were its only reaction. A product can fall back until its by-product leaves, or until a further step uses it up, which is assumed to take a second. Only the time that a site spends unreacted is counted, so a rate can exceed that step's. A reaction with no barrier, whose product lies below the bound molecule, is taken straight from the gas, with no wait as that molecule, so its rate is an upper limit. A layer's group that leaves as a molecule counts as lost only once it's in the gas. An H atom that splits off an arriving molecule on a metal is assumed not to return. The rate includes the wait for a molecule, so it can't exceed the collisions, and methods that all reach that limit may still differ on the barrier. Tunnelling, other conformers and a weakly bound molecule's free gliding are left out, so the spread isn't the whole error. These are single steps on an ideal face, and not rates of growth.", "celsius": [150, 250, 350], "pressures_Pa": {"precursor": 10, "inhibitor": 100, "co-reactant": 100}}, "surfaces": {"O-covered W": {"is": "W(110), with half a layer of O in threefold hollows (2×1)", "work_function_eV": {"r²SCAN+rVV10": 5.13}}, "HfO₂": {"is": "amorphous HfO₂ with 6.7 OH per nm²", "note": "This is one patch of 1.2 nm² of one glass, whose sites differ from each other and from other patches'.", "slab's_band_edges_from_the_vacuum_eV": {"r²SCAN+rVV10": {"highest_filled": -5.69, "lowest_empty": -1.4}, "HSE06-D3(BJ)": {"highest_filled": -6.39, "lowest_empty": -1.07}}}}, "precursor_on_the_clean_surfaces": {"O-covered W": {"cell": "1.13 nm², 72 atoms before the gas, 3×3 k-points and 540 eV", "doubts": ["Some of these results are doubtful; see the notes after them."], "whole_molecule": {"held_by": "2 bonds between its Hf and the face's O, 3 bonds between its N and the face's W and 2 bonds between its Hf and the face's W", "shortest_distances_Å": {"its Hf to the face's O": 2.2, "its N to the face's W": 2.3, "its Hf to the face's W": 3.13}, "its_most_stretched_bond": "Hf–N, by 21%", "bader_charge_of_the_bound_molecule_e": 0.28, "binding_energy_eV": {"r²SCAN+rVV10": -3.06, "rev-vdW-DF2": -2.46, "optB88-vdW": -2.71, "spread": "0.60 eV (20%)"}, "vibrations": "calculated", "desorption": {"log10_rate_constant_per_second": {"r²SCAN+rVV10": [-10.5, -3.9, 0.6], "rev-vdW-DF2": [-3.4, 1.8, 5.4], "optB88-vdW": [-6.4, -0.6, 3.4], "spread": [7.1, 5.7, 4.8]}}}, "fastest_reaction_by_r²SCAN+rVV10_at_250_C": {"equation": "Hf(NMe₂)₄ → Hf(NMe₂)₃* + NMe₂*", "doubts": ["Some of these results are doubtful; see the notes after them."], "sort": "scission of its Hf–NMe₂ bond", "bader_charge_of_the_gas's_atoms_at_its_end_e": 0.27, "reaction_energy_eV": {"r²SCAN+rVV10": -3.28, "rev-vdW-DF2": -2.67, "optB88-vdW": -2.83, "spread": "0.61 eV (19%)"}, "vibrations": "calculated", "notes_on_the_results": {"doubts": ["No barrier was found on the path to its product, so its rate is an upper limit."]}}, "other_reactions": [{"equation": "Hf(NMe₂)₄ → C₈H₂₃HfN₄* + H*, by C–H scission, on the face's metal atoms", "r²SCAN+rVV10": {"reaction_energy_eV": -2.67}}], "notes_on_the_results": {"doubts": ["The bound molecule has a bond far longer than in the gas (Hf–N, by 21%), so it's only loosely called whole."]}}, "HfO₂": {"cell": "1.19 nm², 105 atoms before the gas, 1×1 k-points and 540 eV", "doubts": ["Some of these results are doubtful; see the notes after them."], "whole_molecule": {"held_by": "1 bond between its Hf and the face's O, 1 bond between its N and the face's Hf and 1 hydrogen bond between its N and the face's H", "shortest_distances_Å": {"its Hf to the face's O": 2.13, "its N to the face's Hf": 2.33, "its N to the face's H": 1.88}, "its_most_stretched_bond": "Hf–N, by 11%", "bader_charge_of_the_bound_molecule_e": 0.07, "binding_energy_eV": {"r²SCAN+rVV10": -2.19, "rev-vdW-DF2": -1.83, "optB88-vdW": -2.14, "HSE06-D3(BJ)": -2.18, "ωB97M-V": -2.24, "spread": "0.41 eV (19%)"}, "vibrations": "calculated", "desorption": {"log10_rate_constant_per_second": {"r²SCAN+rVV10": [-2.5, 2.2, 5.5], "rev-vdW-DF2": [1.7, 5.7, 8.3], "optB88-vdW": [-1.9, 2.7, 5.9], "HSE06-D3(BJ)": [-2.4, 2.3, 5.5], "ωB97M-V": [-3.2, 1.7, 5.0], "spread": [4.9, 4.0, 3.3]}}}, "fastest_reaction_by_r²SCAN+rVV10_at_250_C": {"equation": "O–H* + Hf(NMe₂)₄ → O–Hf(NMe₂)₃* + HNMe₂", "doubts": ["Some of these results are doubtful; see the notes after them."], "sort": "exchange of its NMe₂ with the face's O–H", "lengths_at_its_top_Å": {"O–H, parting": 1.1, "H–N, forming": 1.5, "Hf–O, forming": 2.56}, "desorption_barrier_of_the_by_product_eV": {"r²SCAN+rVV10": 1.08, "rev-vdW-DF2": 0.94, "optB88-vdW": 1.08, "HSE06-D3(BJ)": 0.92, "ωB97M-V": 1.17, "spread": "0.25 eV (23%)"}, "vibrations": "calculated and estimated", "notes_on_the_results": {"doubts": ["Another proposed path, which might be lower, came to nothing in DFT."]}}, "other_reactions": [{"equation": "Hf(NMe₂)₄ → HfC₈H₂₄N₄(H)*, with what it took from the face in brackets", "no_result": "DFT followed it, but its top, its product or its rate was unsound, so its values are left out. As calculated it wasn't clearly faster than those that are given, though it might be."}, {"equation": "Hf(NMe₂)₄ → Hf(NMe₂)₃* + NMe₂*", "no_result": "DFT followed it, but its top, its product or its rate was unsound, so its values are left out. As calculated it wasn't clearly faster than those that are given, though it might be."}], "notes_on_the_results": {"doubts": ["The face has rearranged under the bound molecule, in that 1 of its Hf–O bonds parted. The binding includes that, and no barrier to it was searched for."]}}}, "inhibitor_on_the_clean_surfaces": {"O-covered W": {"cell": "1.13 nm², 72 atoms before the gas, 3×3 k-points and 540 eV", "whole_molecule": {"held_by": "no bond or hydrogen bond, going by distances", "shortest_distances_Å": {"its H to the face's W": 2.93}, "bader_charge_of_the_bound_molecule_e": 0.07, "binding_energy_eV": {"r²SCAN+rVV10": -0.85, "rev-vdW-DF2": -0.71, "optB88-vdW": -0.89, "spread": "0.18 eV (21%)"}, "vibrations": "calculated", "desorption": {"log10_prefactor_per_second_at_250_C": 17.8, "log10_rate_constant_per_second": {"r²SCAN+rVV10": [8.9, 10.6, 11.7], "rev-vdW-DF2": [10.6, 12.0, 12.9], "optB88-vdW": [8.4, 10.2, 11.4], "spread": [2.2, 1.8, 1.5]}}}, "fastest_reaction_by_r²SCAN+rVV10_at_250_C": {"equation": "SiMe₃(NMe₂) → C₅H₁₄NSi* + H*, by C–H scission, on the face's metal atoms", "doubts": ["Some of these results are doubtful; see the notes after them."], "sort": "scission of one of its C–H bonds on the face's metal atoms", "lengths_at_its_top_Å": {"C–H, parting": 2.06}, "bader_charge_of_the_gas's_atoms_at_its_end_e": 0.01, "vibrations": "calculated", "log10_prefactor_per_second_at_250_C": 13.6, "notes_on_the_results": {"doubts": ["By r²SCAN+rVV10 at 250 °C its H could return within a second, so its rate holds only if that H is carried off.", "Another proposed path, which might be lower, came to nothing in DFT.", "Its reaction energy is that of a lower form of the product, to which no way was calculated."]}}, "other_reactions": [{"equation": "SiMe₃(NMe₂) → SiMe₃* + NMe₂*"}]}, "HfO₂": {"cell": "1.19 nm², 105 atoms before the gas, 1×1 k-points and 540 eV", "whole_molecule": {"held_by": "1 bond between its N and the face's Hf", "shortest_distances_Å": {"its N to the face's Hf": 2.73}, "its_most_stretched_bond": "Si–N, by 4%", "bader_charge_of_the_bound_molecule_e": 0.02, "binding_energy_eV": {"r²SCAN+rVV10": -1.17, "rev-vdW-DF2": -0.89, "optB88-vdW": -1.18, "HSE06-D3(BJ)": -1.27, "ωB97M-V": -1.31, "spread": "0.42 eV (36%)"}, "vibrations": "calculated", "desorption": {"log10_prefactor_per_second_at_250_C": 19.3, "log10_rate_constant_per_second": {"r²SCAN+rVV10": [6.9, 9.3, 10.9], "rev-vdW-DF2": [10.4, 12.1, "at once"], "optB88-vdW": [6.9, 9.3, 10.9], "HSE06-D3(BJ)": [5.8, 8.4, 10.1], "ωB97M-V": [5.3, 8.0, 9.8], "spread": [5.1, 4.1, null]}}}, "fastest_reaction_by_r²SCAN+rVV10_at_250_C": {"equation": "O–H* + SiMe₃(NMe₂) → O–SiMe₃* + HNMe₂", "sort": "exchange of its NMe₂ with the face's O–H", "lengths_at_its_top_Å": {"O–H, parting": 1.67, "H–N, forming": 1.04, "Si–O, forming": 1.85}, "reaction_energy_with_the_by_product_in_the_gas_eV": {"r²SCAN+rVV10": -0.96, "rev-vdW-DF2": -0.85, "optB88-vdW": -0.94, "HSE06-D3(BJ)": -1.02, "ωB97M-V": -0.95, "spread": "0.17 eV (18%)"}, "desorption_barrier_of_the_by_product_eV": {"r²SCAN+rVV10": 0.95, "rev-vdW-DF2": 0.84, "optB88-vdW": 1.01, "HSE06-D3(BJ)": 0.97, "ωB97M-V": 0.93, "spread": "0.17 eV (18%)"}, "vibrations": "calculated", "log10_prefactor_per_second_at_250_C": 11.8}, "other_reactions": [{"equation": "SiMe₃(NMe₂) → SiMe₃* + NMe₂*, with further changes of bonds", "doubts": ["Some of these results are doubtful; see the notes after them."], "notes_on_the_results": {"doubts": ["Bonds other than its own changed too, and the energies include that.", "Its reaction energy is that of a lower form of the product, to which no way was calculated."]}}]}}, "inhibitor_layers": {"O-covered W": {"form": "a layer of SiC₃H₉ and C₂H₆N from SiMe₃(NMe₂), held by Si–O bonds (SiMe₃(NMe₂) → SiC₃H₉* + C₂H₆N*)", "doubts": ["Some of these results are doubtful; see the notes after them."], "molecules_in_the_cell": 2, "molecules_per_nm2": 1.2, "height_Å": 3.8, "bonds_to_the_face_of_its_largest_fragment": {"Si–O": {"for_each_molecule": 1.0, "mean_Å": 1.71}}, "share_of_the_face_hidden_from_above": 0.63, "widest_opening_from_above_Å": 3.4, "widest_opening_with_one_missing_Å": 8.9, "energy_of_adding_the_first_eV": {"r²SCAN+rVV10": -1.96, "rev-vdW-DF2": -1.7, "optB88-vdW": -1.84, "spread": "0.26 eV (13%)"}, "loss_by_heat": {"equation": "C₃H₉Si* → CH₃* + C₂H₆Si*", "doubts": ["Only the scission of one of each molecule's Si–C bonds was searched. Its other bonds may part far sooner.", "Some of these results are doubtful; see the notes after them."], "reaction_energy_eV": {"r²SCAN+rVV10": 0.58, "rev-vdW-DF2": 0.61, "optB88-vdW": 0.78, "spread": "0.20 eV (34%)"}, "vibrations": "calculated and estimated", "log10_rate_of_crossing_its_top_per_molecule_per_second": {"r²SCAN+rVV10": [-9.2, -4.9, -2.1], "rev-vdW-DF2": [-8.0, -4.0, -1.3], "optB88-vdW": [-9.1, -4.9, -2.1], "spread": [1.2, 0.9, 0.8]}, "notes_on_the_results": {"doubts": ["By r²SCAN+rVV10 at 250 °C its product mostly falls back, so its rate of crossing is an upper limit on its decomposing by this path.", "In C₃H₉Si* → CH₃* + C₂H₆Si* nothing was followed to the gas. Its products lie where the path ended, which may be far above their lowest places. So the molecule may decompose nearly as fast as it crosses that top."]}}, "notes_on_the_results": {"doubts": ["Its first molecule's energy is -1.96 eV in r²SCAN+rVV10, where the separate calculation of its reactions on the clean face gave -1.52, at another site or in another pose or cell."]}}, "HfO₂": {"height_Å": 3.5, "bonds_to_the_face": {"Si–O": {"for_each_molecule": 1.0, "mean_Å": 1.66}}, "share_of_the_face_hidden_from_above": 0.76, "widest_opening_from_above_Å": 3.5, "widest_opening_with_one_missing_Å": 5.1, "face's_protons_left_in_the_cell": {"O–H": 5}, "energy_of_adding_the_first_eV": {"r²SCAN+rVV10": -1.02, "rev-vdW-DF2": -0.89, "optB88-vdW": -1.01, "HSE06-D3(BJ)": -1.08, "ωB97M-V": -1.03, "spread": "0.19 eV (19%)"}, "loss_by_heat": {"equation": "C₃H₉OSi* + H* → C₃H₁₀OSi", "note": "In r²SCAN+rVV10 its top is crossed far faster than this, and the rate is set by the escape of what leaves.", "reaction_energy_with_the_by_product_adsorbed_eV": {"r²SCAN+rVV10": 0.79, "rev-vdW-DF2": 0.72, "optB88-vdW": 0.72, "HSE06-D3(BJ)": 0.78, "ωB97M-V": 0.82, "spread": "0.10 eV (13%)"}, "reaction_energy_with_the_by_product_in_the_gas_eV": {"r²SCAN+rVV10": 2.28, "rev-vdW-DF2": 2.02, "optB88-vdW": 2.25, "HSE06-D3(BJ)": 2.31, "ωB97M-V": 2.36, "spread": "0.34 eV (15%)"}, "vibrations": "calculated", "log10_rate_per_molecule_per_second": {"r²SCAN+rVV10": [-7.8, -2.8, 0.5], "rev-vdW-DF2": [-4.7, -0.3, 2.6], "optB88-vdW": [-7.4, 0.8], "HSE06-D3(BJ)": [-8.2, -3.1, 0.3], "ωB97M-V": [-8.7, -3.6, -0.1]}}, "loss_by_H₂O": {"equation": "C₃H₉OSi* + H₂O → C₃H₁₀OSi + OH*", "reaction_energy_with_the_by_product_in_the_gas_eV": {"r²SCAN+rVV10": 0.47, "rev-vdW-DF2": 0.45, "optB88-vdW": 0.6, "HSE06-D3(BJ)": 0.62, "ωB97M-V": 0.55, "spread": "0.17 eV (36%)"}, "vibrations": "calculated", "log10_rate_per_molecule_per_second": {"r²SCAN+rVV10": [0.6, 1.0, 1.1], "rev-vdW-DF2": [0.1, 0.3, 0.5], "optB88-vdW": [0.1, 0.5, 0.7], "HSE06-D3(BJ)": [-0.7, -0.3, 0.0], "ωB97M-V": [-0.4, 0.3, 0.5], "spread": [1.3, 1.3, 1.1]}}}}, "precursor_on_a_full_layer": {"O-covered W": {"cell": "1.70 nm², with 152 atoms in the slab and its layer, 2×2 k-points and a cutoff of 540 eV", "whole_molecule": {"held_by": "no bond or hydrogen bond, going by distances", "shortest_distances_Å": {"its Hf to an inhibitor's H": 3.11}, "height_of_its_Hf_above_the_undisturbed_layer's_highest_heavy_atom_Å": 2.4, "bader_charge_of_the_bound_molecule_e": 0.01, "binding_energy_eV": {"r²SCAN+rVV10": -0.91, "rev-vdW-DF2": -0.76, "optB88-vdW": -1.08, "spread": "0.32 eV (35%)"}, "vibrations": "estimated", "desorption": {"log10_prefactor_per_second_at_250_C": 19.1, "log10_rate_constant_per_second": {"r²SCAN+rVV10": [9.6, 11.4, 12.6], "rev-vdW-DF2": [11.4, 12.9, "at once"], "optB88-vdW": [7.5, 9.8, 11.2], "spread": [3.9, 3.1, null]}}}, "fastest_reaction_by_r²SCAN+rVV10_at_250_C": {"equation": "Hf(NMe₂)₄ → C₈H₂₃HfN₄* + H*, by C–H scission, on the face's metal atoms", "doubts": ["Some of these results are doubtful; see the notes after them."], "sort": "scission of one of its C–H bonds on the face's metal atoms", "lengths_at_its_top_Å": {"C–H, parting": 1.79}, "reaction_energy_eV": {"r²SCAN+rVV10": -0.28, "rev-vdW-DF2": -0.04, "optB88-vdW": -0.36, "spread": "0.32 eV (114%)"}, "vibrations": "estimated", "log10_prefactor_per_second_at_250_C": 12.0, "notes_on_the_results": {"doubts": ["By r²SCAN+rVV10 at 250 °C its H could return within a second, so its rate holds only if that H is carried off.", "Its product has a HfC₈H₂₃N₄ with no bond to the face or the layer. Whether that would stay wasn't calculated."]}}}, "HfO₂": {"note": "These take the layer as given, though r²SCAN+rVV10 doesn't show it to stay at 350 °C.", "cell": "1.19 nm², with 141 atoms in the slab and its layer, 1×1 k-points and a cutoff of 540 eV", "not_searched": ["The clean face's reaction Hf(NMe₂)₄ → Hf(NMe₂)₃* + NMe₂* wasn't searched here."], "whole_molecule": {"held_by": "no bond or hydrogen bond, going by distances", "shortest_distances_Å": {"its N to an inhibitor's H": 2.48}, "height_of_its_Hf_above_the_undisturbed_layer's_highest_heavy_atom_Å": 0.6, "bader_charge_of_the_bound_molecule_e": 0.01, "binding_energy_eV": {"r²SCAN+rVV10": -0.94, "rev-vdW-DF2": -0.76, "optB88-vdW": -1.22, "HSE06-D3(BJ)": -1.06, "ωB97M-V": -1.1, "spread": "0.46 eV (49%)"}, "vibrations": "estimated", "desorption": {"log10_prefactor_per_second_at_250_C": 19.1, "log10_rate_constant_per_second": {"r²SCAN+rVV10": [9.2, 11.1, 12.4], "rev-vdW-DF2": [11.4, 12.9, "at once"], "optB88-vdW": [5.9, 8.5, 10.1], "HSE06-D3(BJ)": [7.8, 10.0, 11.4], "ωB97M-V": [7.3, 9.6, 11.1], "spread": [5.5, 4.4, null]}}}, "fastest_reaction_by_r²SCAN+rVV10_at_250_C": {"equation": "Hf(NMe₂)₄ → HfC₈H₂₄N₄(H)*, with what it took from the face in brackets", "doubts": ["Some of these results are doubtful; see the notes after them."], "sort": "a reaction in which the face's O–H bond parts", "lengths_at_its_top_Å": {"O–H, parting": 1.2, "N–H, forming": 1.34}, "reaction_energy_eV": {"r²SCAN+rVV10": -0.79, "rev-vdW-DF2": -0.58, "optB88-vdW": -1.09, "HSE06-D3(BJ)": -0.82, "ωB97M-V": -0.91, "spread": "0.51 eV (65%)"}, "vibrations": "calculated and estimated", "log10_prefactor_per_second_at_250_C": 10.8, "notes_on_the_results": {"doubts": ["By r²SCAN+rVV10 at 250 °C its product mostly falls back, so its rate rests on the assumed further step, and would be higher if that is quicker.", "Its product has a HfC₈H₂₅N₄ with no bond to the face or the layer. Whether that would stay wasn't calculated."]}}, "other_reactions": [{"equation": "O–H* + Hf(NMe₂)₄ → O–Hf(NMe₂)₃* + HNMe₂", "doubts": ["Some of these results are doubtful; see the notes after them."], "notes_on_the_results": {"doubts": ["The search drew one of the face's own O atoms 2.1 Å up in the products, and the energies include that. No barrier to that was calculated.", "Other bonds changed too, or an inhibitor was pushed up, and the energies include that."]}}, {"equation": "O–[C₃H₉Si]* + Hf(NMe₂)₄ → O–Hf(NMe₂)₃* + [C₃H₉Si]NMe₂, where the inhibitor's group is in square brackets", "doubts": ["Some of these results are doubtful; see the notes after them."], "notes_on_the_results": {"doubts": ["Its saddle wasn't followed down to the reactants and the products.", "Other bonds changed too, or an inhibitor was pushed up, and the energies include that."]}}]}}, "precursor_on_a_layer_with_one_molecule_missing": {"O-covered W": {"cell": "1.70 nm², with 130 atoms in the slab and its layer, 2×2 k-points and a cutoff of 540 eV", "not_searched": ["No further reaction was searched, since in the learned potential the precursor reacts freely with the face itself.", "The products of scission of its Hf–NMe₂ bond didn't keep their bonds as DFT relaxed them."], "whole_molecule": {"held_by": "bonding of its Hf to the face's O, bonding of its N to the face's W and bonding of its Hf to the face's W", "shortest_distances_Å": {"its N to the face's W": 2.29, "its Hf to the face's O": 2.23}, "height_of_its_Hf_above_the_undisturbed_layer's_highest_heavy_atom_Å": -0.9, "bader_charge_of_the_bound_molecule_e": 0.26, "binding_energy_eV": {"r²SCAN+rVV10": -2.96, "rev-vdW-DF2": -2.34, "optB88-vdW": -2.67, "spread": "0.62 eV (21%)"}, "vibrations": "estimated", "desorption": {"log10_prefactor_per_second_at_250_C": 24.4, "log10_rate_constant_per_second": {"r²SCAN+rVV10": [-9.0, -2.6, 1.7], "rev-vdW-DF2": [-1.7, 3.3, 6.7], "optB88-vdW": [-5.6, 0.2, 4.1], "spread": [7.3, 5.9, 5.0]}}}, "fastest_reaction_by_r²SCAN+rVV10_at_250_C": {"equation": "Hf(NMe₂)₄ → its products* (Hf–N parted)", "doubts": ["Some of these results are doubtful; see the notes after them."], "sort": "the reaction of a pose as DFT relaxed it", "reaction_energy_eV": {"r²SCAN+rVV10": -3.05, "rev-vdW-DF2": -2.44, "optB88-vdW": -2.71, "spread": "0.61 eV (20%)"}, "vibrations": "estimated", "notes_on_the_results": {"doubts": ["No barrier was found on the path to its product, so its rate is an upper limit.", "That nothing hinders its way from the gas is the learned potential's finding alone."]}}}, "HfO₂": {"note": "These take the layer as given, though r²SCAN+rVV10 doesn't show it to stay at 350 °C.", "cell": "1.19 nm², with 129 atoms in the slab and its layer, 1×1 k-points and a cutoff of 540 eV", "not_searched": ["The clean face's reaction Hf(NMe₂)₄ → Hf(NMe₂)₃* + NMe₂* wasn't searched here."], "whole_molecule": {"held_by": "no bond or hydrogen bond, going by distances", "shortest_distances_Å": {"its H to the face's Hf": 2.69}, "height_of_its_Hf_above_the_undisturbed_layer's_highest_heavy_atom_Å": 0.2, "bader_charge_of_the_bound_molecule_e": 0.01, "binding_energy_eV": {"r²SCAN+rVV10": -1.04, "rev-vdW-DF2": -0.9, "optB88-vdW": -1.33, "HSE06-D3(BJ)": -1.25, "ωB97M-V": -1.15, "spread": "0.43 eV (41%)"}, "vibrations": "estimated", "desorption": {"log10_prefactor_per_second_at_250_C": 19.1, "log10_rate_constant_per_second": {"r²SCAN+rVV10": [8.1, 10.2, 11.6], "rev-vdW-DF2": [9.7, 11.5, 12.7], "optB88-vdW": [4.6, 7.4, 9.3], "HSE06-D3(BJ)": [5.6, 8.2, 9.9], "ωB97M-V": [6.8, 9.1, 10.7], "spread": [5.1, 4.1, 3.4]}}}, "other_reactions": [{"doubts": ["Its top is a structure with a sum of its reacting bonds' lengths held where, in DFT's own scan along that, the force on its spring changed sign.", "Some of these results are doubtful; see the notes after them."], "notes_on_the_results": {"doubts": ["Its top is a constrained structure, and no saddle.", "Other bonds changed too, or an inhibitor was pushed up, and the energies include that."]}}]}}, "comparison": {"about": "These are calculated steps on ideal slabs, and no forecast of whether or where a film grows, even where the methods agree. A rule that we built on such steps called 22 of 50 published cases of selective deposition rightly (44%), where always saying “no selectivity” gets 25. What follows comes from the same states as the rates above. The precursor's uptake is how often an empty site gains it for at least a second. Where the bound molecule stays that long, every collision is assumed to count, less any that a calculated saddle before that state turns back. Otherwise it's the collisions times the chance of its likeliest reaction that leaves its central atom there. It has a range where a product can fall back or carry that atom off, or where the whole molecule, if it ignored its neighbours, would fill most sites but leaves within a second, as the further step that uses that state up takes a second or no time. Where r²SCAN+rVV10 has a by-product leave within that second, its calculated exit is the further step, and gives no range. By our own criterion the inhibitor stays where a lone molecule takes the layer's form within 100 s at 100 Pa, and then can't return to the gas within a second. A form that loses an H to a metal, or an acidic one to a bare metallic nitride's N or a metal's adsorbed O (whose hop to the metal is assumed), stays instead unless it's over 0.2 eV uphill in free energy, with that H adsorbed or gone as H₂ at 0.1 Pa, and always where we lack the H's energy. The layer is then taken to be complete, unless heat removes one of its molecules, or takes one over the top of a scission on a metal (other than a β hydrogen's), within a second, which may only thin it, and the precursor then has no rate. Nor has it where a form that wouldn't last crosses such a top, or loses one of two fragments other than H, sooner than it returns to the gas. Otherwise, where no form stays the surface is taken to be clean, though a few molecules may still break there, and where only another form does, whose layer wasn't calculated, the precursor has no rate. A layer is full by our own cut-off on what a further molecule gains, and a missing molecule's site is as it was before the inhibitor came. Further bonds, cross-links and reactions of a molecule's leftover ligands are left out, and only a few sorts of loss were searched. A form that has given off a by-product is assumed not to return, though on a hydroxylated oxide it might, by taking a neighbouring OH's proton.", "the_inhibitor's_fate": {"O-covered W": {"note": "These leave out a possible way of decomposing, which wasn't searched.", "r²SCAN+rVV10": ["stays", "stays", "stays"], "rev-vdW-DF2": ["reacts too slowly to stay", "reacts too slowly to stay", "reacts too slowly to stay"], "optB88-vdW": ["stays", "stays", "stays"]}, "HfO₂": {"r²SCAN+rVV10": ["stays", "stays", "thins or decomposes"], "rev-vdW-DF2": ["stays", "stays", "thins or decomposes"], "optB88-vdW": ["stays", "stays", "thins or decomposes"], "HSE06-D3(BJ)": ["stays", "stays", "thins or decomposes"], "ωB97M-V": ["stays", "stays", "stays"]}}, "log10_of_the_precursor's_uptake_on_O-covered W_over_that_on_HfO₂": {"without the inhibitor": {"r²SCAN+rVV10": [0.0, 0.0, 0.0], "rev-vdW-DF2": [0.0, 0.0, 0.2], "optB88-vdW": [0.0, 0.0, 0.0], "spread": [0.0, 0.0, 0.2]}}, "at_250_C": {"the inhibitor": "By r²SCAN+rVV10, on O-covered W the inhibitor stays, and on HfO₂ it stays. On O-covered W the layer may decompose far sooner than calculated, by a scission that wasn't searched. On O-covered W no rate is given for the layer's loss by H₂O. On HfO₂ heat removes a better-held molecule of the layer in about 10^3 s (C₃H₉OSi* + H* → C₃H₁₀OSi, +2.3 eV). What that leaves can differ from the calculated gap. On HfO₂ H₂O removes a better-held molecule of the layer in about 10^-1 s (C₃H₉OSi* + H₂O → C₃H₁₀OSi + OH*, +0.5 eV). What that leaves can differ from the calculated gap. On HfO₂ one more molecule would still lower the free energy, by about 0.8 eV, so a real layer is probably denser, and may block better. By rev-vdW-DF2, on O-covered W it reacts too slowly to stay. The film's own surface is like HfO₂, so in this model further doses of the inhibitor would fare on the film as they do there.", "without the inhibitor": "By r²SCAN+rVV10, on O-covered W the precursor binds by 3.1 eV and stays, and is assumed to be taken up at every collision, which is an upper limit, as any barrier on its way in is left out. On O-covered W its bound state already has a bond far longer than in the gas, and so is partly reacted. On HfO₂ the precursor is taken up by reacting (O–H* + Hf(NMe₂)₄ → O–Hf(NMe₂)₃* + HNMe₂), at about 10^4 s⁻¹. Its calculated uptake is within tenfold on the two by all 3 methods. It's over 1 s⁻¹ on both by all 3 methods."}}, "run_times": {"about": "Measured hours of all the calculations that this pair draws on, most of which other records share. A card is a GPU.", "programs": ["dft", "dft", "PET-MAD-S 1.6.0", "dft-python", "simple-dftd3 1.7"], "r²SCAN+rVV10": {"core_hours": 1681.43}, "rev-vdW-DF2": {"core_hours": 161.69}, "optB88-vdW": {"core_hours": 221.7}, "HSE06-D3(BJ)": {"core_hours": 12.44, "card_hours": 0.41}, "ωB97M-V": {"core_hours": 35.39, "card_hours": 0.89}, "searches, and other runs": {"core_hours": 706.86, "card_hours": 0.31}}}